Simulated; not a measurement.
{"formula": "LaCuAsF", "space_group": "P4/nmm", "property": "band gap", "method": {"name": "HSE06, without phonons or spin–orbit coupling", "program": "dft", "known_error": "In our tests HSE06 closed several narrow gaps, of up to 0.3 eV, and an optical one of 0.75 eV. A zero can also be false where the real crystal has a lower symmetry."}, "notes": ["The calculation keeps the crystal's symmetry, so it could miss a gap that needs orbitals or charges to order, or atoms to pair.", "The remaining notes are on the crystal's structure and ground state.", "r²SCAN puts Cu's and Ag's filled d levels too high, so such a compound's gap is typically 0.6 to 1.1 eV too narrow, and can close."], "structure": {"origin_choice": 2, "cell": {"a": 4.024, "c": 8.615}, "sites": [["La", "2c", 0.25, 0.25, 0.3124], ["Cu", "2a", 0.75, 0.25, 0], ["As", "2c", 0.25, 0.25, 0.829], ["F", "2b", 0.75, 0.25, 0.5]], "relaxed_in": "r²SCAN", "starting_structure": "a calculated one from the Alexandria database"}, "values": {"band_gap_eV": 0.0}, "ground_state": {"method": "r²SCAN", "program": "dft", "energy_above_hull_meV_per_atom": 0, "band_gap_eV": 0.0, "magnetic_order": "none"}, "notes_on_the_results": {"notes": ["The valence and conduction bands overlap, by at least 0.06 eV."]}, "run_times": {"this_property": ["HSE06 single point with band energies (8 atoms, 128 k-points, bands at 3 k-points): 20 s on 16 vCPUs (AMD EPYC).", "HSE06 single point (8 atoms, 128 k-points): 18 s on 16 vCPUs (AMD EPYC).", "Together these used 10 vCPU-minutes."]}}